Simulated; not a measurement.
{"material": "amorphous SiO₂/largely crystalline HfO₂ with an oxide layer of 75% Li and 25% Sc", "family": "dipole layers between amorphous silica and largely crystalline hafnia", "design": {"dopant": "Li", "codopant": "Sc", "share": 25}, "added_cations_1e14_per_cm2": {"Li": 5.44, "Sc": 1.81}, "method": "Learned potentials made this structure. NEP89 quenched the two films, and PET-MAD relaxed them, and then, with every mass set to 25 u, melted the middle of the stack at 5000 K, held it at 3200 K for 4.5 ps, cooled it to 1400 K in 9 ps and then to 100 K, and relaxed it. r²SCAN at 500 eV (PAW, Γ point, dipole correction) then relaxed it for up to 12 steps, towards 0.12 eV/Å. Atoms tagged 0 stayed where the potentials put them, and those tagged 2 moved as one body. The undoped stacks' and crystalline oxides' values were calculated beforehand in the DFT code, with the same PAW files. A threshold shift is the vacuum step of a blank, which is the same stack with a layer of HfO₂, less this stack's.", "check_against_measurements": "This method missed its check: for six elements, differences between mean shifts were 0.32 V off, where 0.25 was allowed and predicting no change gives 0.44. That supports a large change's direction, and not its size. The other quantities are unchecked. No measured shift was compared for Li. Measured with Sc alone, in other stacks: −0.05 V for a whole film of its oxide, with fixed charge taken out (Adachi et al., ECS Transactions 11(4), 157, 2007).", "limits": "There is no silicon channel, gate metal or fixed charge, and the layer was put at the interface by hand. The potentials have no explicit long-range electrostatics. PET-MAD's energies favour large dipoles more than r²SCAN's do, so it probably exaggerates differences between layers. The slab's free faces can set its gap. The melt's height is fixed by an assumed volume for each oxide, which the added thickness mostly repeats.", "note": "This is one small glass. Its step scatters from glass to glass by 0.6 to 1.2 V, depending on the layer, so only the mean of many is a prediction. A state's shares are as the DFT code divides it among the atoms, and another division would give other shares.", "zero_of_the_shifts": "The blank only adds HfO₂ to HfO₂, which should shift nothing, yet its vacuum step lies 0.26 ± 0.05 V from that of the stack with no layer, for an unknown cause. So the zero of these shifts is unsure by about that much, and those from the blank were mostly more negative than the measured ones.", "threshold_shift_of_all_cells_V": {"mean": -0.676, "standard_error": 0.066, "cells": 127, "mean_from_the_stack_with_no_layer": -0.414}, "r2SCAN": {"vacuum_step_hafnia_less_silica_eV": -2.439, "slab_gap_eV": 3.616, "highest_filled_state_shares": {"O": 0.93, "Si": 0.05, "Hf": 0.0, "Li": 0.02, "Sc": 0.0}, "lowest_empty_state_shares": {"O": 0.39, "Si": 0.0, "Hf": 0.61, "Li": 0.0, "Sc": 0.0}, "threshold_shift_V": 0.779, "largest_force_left_eV_per_angstrom": 0.074, "dopants": {"Li": {"effective_coordination_number": 3.21, "oxygen_bond_angstrom": 1.979, "share_of_its_oxygens_on_Si": 0.71, "share_of_its_oxygens_on_Hf": 0.47}, "Sc": {"effective_coordination_number": 4.78, "oxygen_bond_angstrom": 2.082, "share_of_its_oxygens_on_Si": 0.44, "share_of_its_oxygens_on_Hf": 0.67}}, "Si_O_Si_bridges": 42, "oxygens_on_one_Si": 12, "O_O_bonds": 0}, "structure_from_the_learned_potentials": {"cell_angstrom": [10.5, 10.5, 28.0], "elements": "O O O O O O Si O O O O Si O Si O O O O O O Si Si O O O Si O O Si Si O O Si O O O Si Si O O O Si O Si O Si O O O O O Si Si Si O O Si Si O Si O Si O Si O O O Si O O O Si O Hf Hf O O Hf O Hf Hf O O Hf O O Hf O O O O O Hf Hf Hf O O O O O O Hf O Hf O O O Hf O Hf O Hf Hf Hf O O Hf O O O O O O Hf O O O O O O O O Hf O O O Hf Hf O O Hf Hf O O Li O Li Li O Li O Sc O Li O Li Sc O", "tags": "01110010100100101010101110010100001011001011010001100111001001001101110112221122112222222111111122212222122211122111112121111222112112212122211111111111111111", "positions_angstrom": [[5.513, 0.102, 5.795], [9.456, 0.778, 10.046], [0.47, 6.444, 13.179], [6.528, 7.066, 10.409], [1.048, 9.253, 6.559], [4.401, 6.578, 8.683], [4.363, 3.566, 9.917], [0.268, 1.223, 5.754], [7.128, 3.116, 12.413], [9.171, 1.807, 7.74], [7.974, 6.078, 5.626], [5.685, 2.498, 12.294], [6.774, 4.021, 6.604], [9.333, 6.546, 8.368], [8.427, 10.443, 12.305], [2.059, 8.61, 8.872], [3.018, 5.694, 12.982], [5.366, 3.629, 8.686], [9.156, 6.498, 9.982], [2.837, 3.448, 9.246], [5.236, 7.611, 9.606], [8.251, 4.642, 6.404], [4.441, 4.888, 10.883], [8.191, 7.577, 12.363], [4.549, 3.485, 13.074], [6.03, 10.327, 8.809], [4.247, 4.987, 6.641], [6.7, 0.258, 10.23], [10.263, 1.562, 8.892], [2.537, 8.482, 10.432], [8.074, 7.434, 7.813], [4.642, 2.486, 6.387], [9.298, 1.867, 6.12], [9.106, 3.44, 5.682], [0.738, 0.218, 13.212], [2.879, 0.58, 6.294], [4.737, 0.572, 14.262], [4.44, 5.049, 12.51], [4.71, 0.629, 8.268], [7.489, 8.835, 5.699], [5.777, 1.073, 13.104], [4.408, 0.924, 6.678], [1.82, 7.198, 11.072], [2.046, 0.556, 12.308], [7.22, 0.104, 7.756], [7.881, 6.591, 15.543], [5.75, 8.758, 8.572], [9.016, 5.047, 7.794], [2.831, 7.26, 6.738], [1.967, 1.998, 11.491], [2.217, 9.86, 11.225], [1.318, 0.357, 6.674], [1.547, 7.996, 7.465], [1.636, 3.245, 10.431], [5.616, 5.834, 13.219], [1.391, 4.59, 11.294], [7.268, 7.373, 6.379], [4.265, 6.544, 7.061], [8.504, 8.915, 10.154], [5.257, 3.793, 7.073], [1.049, 0.831, 8.211], [8.087, 7.472, 10.765], [5.643, 7.14, 6.419], [7.098, 10.354, 6.144], [4.903, 2.34, 10.852], [4.155, 8.283, 10.61], [0.276, 7.023, 7.747], [8.254, 10.418, 10.704], [6.97, 4.329, 16.984], [0.312, 2.912, 9.585], [8.124, 0.929, 5.482], [1.59, 5.991, 12.166], [3.258, 2.291, 17.643], [0.295, 1.828, 22.087], [0.296, 7.083, 22.086], [5.548, 2.981, 22.509], [3.577, 7.376, 16.593], [5.324, 3.003, 16.933], [9.049, 8.232, 22.51], [9.046, 9.668, 20.982], [0.109, 0.8, 18.435], [9.122, 9.867, 18.682], [2.04, 8.23, 22.512], [7.295, 7.084, 22.091], [7.295, 0.578, 20.501], [3.795, 0.578, 20.499], [2.046, 4.417, 20.989], [5.546, 8.232, 22.518], [9.046, 5.79, 22.459], [3.905, 4.623, 16.585], [9.351, 10.124, 14.95], [2.178, 7.205, 18.742], [5.401, 8.642, 16.632], [2.073, 8.623, 17.356], [7.246, 0.629, 18.251], [9.089, 4.888, 18.78], [7.299, 3.305, 20.694], [3.795, 5.83, 20.504], [0.298, 5.821, 20.506], [5.605, 7.084, 18.134], [0.297, 3.295, 20.697], [3.795, 7.081, 22.09], [5.542, 0.54, 22.456], [2.044, 9.666, 20.98], [3.695, 9.862, 16.94], [0.295, 8.545, 20.687], [2.048, 5.788, 22.46], [5.547, 4.421, 20.985], [0.561, 10.172, 16.766], [3.902, 0.623, 18.467], [8.352, 5.157, 15.01], [5.545, 9.669, 20.986], [9.049, 4.419, 20.988], [7.125, 5.723, 18.418], [5.377, 4.622, 18.882], [0.416, 2.329, 17.197], [1.972, 3.564, 16.668], [5.583, 1.841, 18.547], [2.043, 2.977, 22.517], [7.149, 1.897, 16.595], [3.796, 3.304, 20.7], [0.433, 4.935, 16.575], [2.022, 4.671, 18.711], [3.832, 5.972, 18.245], [8.906, 7.721, 14.933], [9.044, 0.538, 22.454], [3.796, 8.552, 20.701], [0.295, 0.571, 20.502], [8.223, 6.91, 17.153], [9.287, 2.412, 14.983], [7.294, 5.831, 20.506], [1.742, 2.678, 14.959], [9.22, 8.957, 16.566], [9.046, 2.98, 22.514], [5.544, 5.79, 22.458], [5.544, 9.832, 18.797], [7.296, 1.834, 22.083], [0.385, 5.928, 18.307], [7.295, 8.552, 20.7], [2.044, 0.536, 22.453], [3.794, 1.83, 22.085], [8.749, 3.199, 16.666], [2.006, 10.12, 18.879], [0.255, 7.661, 17.176], [7.354, 4.714, 13.323], [6.34, 7.148, 15.399], [10.261, 5.611, 14.644], [4.688, 6.092, 15.041], [7.256, 9.571, 16.87], [8.003, 1.607, 13.394], [8.86, 1.916, 18.425], [0.312, 1.178, 15.027], [3.287, 0.66, 13.414], [6.389, 7.508, 13.25], [4.679, 1.788, 15.378], [3.244, 2.6, 14.013], [9.464, 9.005, 13.294], [5.154, 9.622, 14.808]]}, "structure_after_r2SCAN": {"cell_angstrom": [10.5, 10.5, 28.0], "elements": "O O O O O O Si O O O O Si O Si O O O O O O Si Si O O O Si O O Si Si O O Si O O O Si Si O O O Si O Si O Si O O O O O Si Si Si O O Si Si O Si O Si O Si O O O Si O O O Si O Hf Hf O O Hf O Hf Hf O O Hf O O Hf O O O O O Hf Hf Hf O O O O O O Hf O Hf O O O Hf O Hf O Hf Hf Hf O O Hf O O O O O O Hf O O O O O O O O Hf O O O Hf Hf O O Hf Hf O O Li O Li Li O Li O Sc O Li O Li Sc O", "tags": "01110010100100101010101110010100001011001011010001100111001001001101110112221122112222222111111122212222122211122111112121111222112112212122211111111111111111", "positions_angstrom": [[5.513, 0.102, 5.795], [9.47, 0.775, 10.05], [0.432, 6.392, 13.148], [6.509, 7.045, 10.365], [1.048, 9.253, 6.559], [4.401, 6.578, 8.683], [4.344, 3.556, 9.891], [0.268, 1.223, 5.754], [7.036, 3.108, 12.324], [9.171, 1.807, 7.74], [7.974, 6.078, 5.626], [5.591, 2.495, 12.258], [6.774, 4.021, 6.604], [9.333, 6.546, 8.368], [8.322, 10.494, 12.25], [2.059, 8.61, 8.872], [3.008, 5.721, 12.972], [5.366, 3.629, 8.686], [9.159, 6.514, 9.98], [2.837, 3.448, 9.246], [5.215, 7.622, 9.594], [8.251, 4.642, 6.404], [4.403, 4.886, 10.837], [8.113, 7.588, 12.301], [4.476, 3.5, 13.044], [6.03, 10.327, 8.809], [4.247, 4.987, 6.641], [6.673, 0.296, 10.218], [10.263, 1.562, 8.892], [2.518, 8.451, 10.42], [8.074, 7.434, 7.813], [4.642, 2.486, 6.387], [9.298, 1.867, 6.12], [9.106, 3.44, 5.682], [0.582, 0.152, 13.117], [2.879, 0.58, 6.294], [4.545, 0.556, 14.156], [4.405, 5.05, 12.449], [4.71, 0.629, 8.268], [7.489, 8.835, 5.699], [5.648, 1.085, 13.081], [4.408, 0.924, 6.678], [1.812, 7.16, 11.049], [1.893, 0.519, 12.221], [7.22, 0.104, 7.756], [7.611, 6.607, 15.386], [5.75, 8.758, 8.572], [9.016, 5.047, 7.794], [2.831, 7.26, 6.738], [1.858, 1.965, 11.434], [2.126, 9.819, 11.176], [1.318, 0.357, 6.674], [1.547, 7.996, 7.465], [1.612, 3.24, 10.391], [5.597, 5.855, 13.088], [1.407, 4.565, 11.291], [7.268, 7.373, 6.379], [4.265, 6.544, 7.061], [8.472, 8.935, 10.123], [5.257, 3.793, 7.073], [1.049, 0.831, 8.211], [8.054, 7.479, 10.706], [5.643, 7.14, 6.419], [7.098, 10.354, 6.144], [4.81, 2.315, 10.831], [4.14, 8.282, 10.618], [0.276, 7.023, 7.747], [8.222, 10.447, 10.652], [6.637, 4.364, 16.73], [0.283, 2.943, 9.545], [8.124, 0.929, 5.482], [1.568, 5.97, 12.146], [2.905, 2.317, 17.46], [-0.054, 1.816, 21.825], [-0.054, 7.071, 21.823], [5.199, 2.969, 22.246], [3.276, 7.36, 16.37], [5.012, 3.043, 16.748], [8.7, 8.22, 22.248], [8.697, 9.656, 20.719], [-0.193, 0.799, 18.186], [8.81, 9.875, 18.465], [1.691, 8.218, 22.249], [6.946, 7.072, 21.828], [6.946, 0.566, 20.238], [3.445, 0.566, 20.236], [1.696, 4.405, 20.726], [5.196, 8.22, 22.255], [8.696, 5.778, 22.196], [3.568, 4.634, 16.347], [9.061, 10.17, 14.811], [1.845, 7.198, 18.498], [5.104, 8.653, 16.484], [1.755, 8.602, 17.104], [6.931, 0.668, 17.998], [8.749, 4.844, 18.532], [6.95, 3.293, 20.432], [3.446, 5.818, 20.241], [-0.051, 5.809, 20.243], [5.268, 7.071, 17.96], [-0.052, 3.283, 20.434], [3.446, 7.069, 21.827], [5.193, 0.528, 22.193], [1.695, 9.654, 20.718], [3.36, 9.855, 16.687], [-0.054, 8.533, 20.425], [1.699, 5.776, 22.198], [5.198, 4.409, 20.722], [0.28, 10.166, 16.548], [3.556, 0.625, 18.196], [8.132, 5.172, 14.884], [5.196, 9.657, 20.724], [8.7, 4.407, 20.725], [6.782, 5.718, 18.176], [5.031, 4.586, 18.623], [0.122, 2.316, 16.932], [1.67, 3.574, 16.42], [5.25, 1.821, 18.317], [1.694, 2.965, 22.254], [6.839, 1.948, 16.376], [3.446, 3.292, 20.437], [0.098, 4.919, 16.343], [1.674, 4.672, 18.473], [3.49, 5.967, 17.993], [8.635, 7.736, 14.782], [8.695, 0.526, 22.192], [3.447, 8.54, 20.438], [-0.054, 0.559, 20.24], [7.935, 6.928, 17.006], [9.015, 2.438, 14.768], [6.945, 5.819, 20.244], [1.488, 2.687, 14.718], [8.91, 8.98, 16.391], [8.696, 2.968, 22.251], [5.194, 5.778, 22.196], [5.199, 9.815, 18.529], [6.946, 1.822, 21.821], [0.038, 5.918, 18.055], [6.945, 8.54, 20.437], [1.695, 0.524, 22.19], [3.445, 1.818, 21.822], [8.449, 3.25, 16.417], [1.684, 10.092, 18.639], [-0.064, 7.655, 16.956], [7.268, 4.764, 13.126], [6.068, 7.148, 15.278], [10.019, 5.601, 14.489], [4.336, 6.2, 14.81], [6.953, 9.588, 16.674], [7.864, 1.632, 13.306], [8.566, 1.909, 18.161], [0.051, 1.205, 14.86], [3.125, 0.644, 13.305], [6.246, 7.573, 13.095], [4.391, 1.741, 15.287], [3.004, 2.6, 13.771], [9.305, 9.05, 13.193], [4.94, 9.583, 14.648]]}, "run_times": ["melt and quench of 2 cells with the learned potential PET-MAD, 64 runs (158 atoms): 2,094 to 6,253 s each on 4 vCPUs (AMD EPYC, Intel Xeon).", "r²SCAN relaxation, 127 runs (158 atoms): 86 to 1,004 s each on 16 vCPUs (AMD EPYC, Intel Xeon).", "HSE06 single point, 4 runs (158 atoms): 359 to 595 s each on 16 vCPUs (AMD EPYC, Intel Xeon)."]}